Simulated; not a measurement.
{"formula": "Mg6IrZn5", "space_group": "P2/m", "property": "relaxed structure and formation energy", "method": {"name": "r²SCAN", "program": "dft", "known_error": "On alloys and other crystals with few anions or none in our tests, it missed measured formation enthalpies by 0.05 eV per atom and volumes by 1.5% on average. Its competing phases and elements may have used any of our builds. Put on one zero, their energies agreed within 0.13 meV per atom in nine of ten, but about one magnetic run in fifty ended in another state."}, "notes": ["A learned potential took the relaxation's first steps, and DFT finished it. No distortion of lower symmetry was looked for, except any that an order of spins or orbitals brings, so the crystal may be unstable against one.", "The values with spin–orbit coupling rest on a further run, with no atom moved. All the others leave it out.", "The hull is built from a list of measured and predicted phases of these elements, in the same method. Most of those were relaxed by a learned potential and then loosely by DFT, which in a few left the potential's cell as it was.", "In our tests the cohesive energies of 22 transition metals missed by 0.4 eV per atom on average, and a compound carries its elements' errors in proportion.", "The states at the Fermi level are averaged over about 0.1 eV.", "A label such as Mg1 counts that element's sites, in the structure's order.", "The formation energy is relative to hcp Mg, fcc Ir and hcp Zn.", "Our list of phases has no other structure of this formula, so none was compared."], "values": {"formation_energy_eV_per_atom": -0.165, "energy_above_hull_meV_per_atom": 73, "cohesive_energy_eV_per_atom": 2.23, "band_gap_eV": 0.0, "states_at_fermi_level_per_eV_per_atom": 0.28, "unenhanced_sommerfeld_coefficient_mJ_per_K2_per_mol_of_atoms": 0.67, "density_g_per_cm3": 5.52, "volume_Å3_per_atom": 16.66, "magnetic_order": "none", "formation_energy_with_spin_orbit_eV_per_atom": -0.16, "band_gap_with_spin_orbit_eV": 0.0, "states_at_fermi_level_with_spin_orbit_per_eV_per_atom": 0.29, "dimensions_of_bonding": 3, "is_polar": false, "nearest_neighbours_Å": {"Mg–Zn": 2.71, "Mg–Ir": 2.73, "Zn–Zn": 2.77}, "neighbours": {"Mg1": "6 Zn (2 at 2.76, 2 at 2.86 and 2 at 2.90 Å), 2 Ir at 2.80 Å and 4 Mg (1 at 2.90, 2 at 2.98 and 1 at 3.12 Å) [cuboctahedron]", "Mg2": "7 Zn at 2.71 to 2.91 Å, 1 Ir at 2.73 Å and 4 Mg at 2.93 to 3.09 Å [anticuboctahedron]", "Ir": "8 Mg (4 at 2.73 and 4 at 2.80 Å) and 4 Zn (2 at 2.92 and 2 at 3.01 Å) [cuboctahedron]", "Zn1": "8 Mg (4 at 2.77 and 4 at 2.86 Å), 2 Ir at 3.01 Å and 2 Zn at 3.06 Å [cuboctahedron]", "Zn2": "8 Mg at 2.71 to 2.91 Å, 3 Zn (1 at 2.85 and 2 at 3.01 Å) and 1 Ir at 2.92 Å [anticuboctahedron]", "Zn3": "4 Zn (1 at 2.77, 2 at 3.01 and 1 at 3.06 Å) and 8 Mg at 2.82 to 2.90 Å [anticuboctahedron]"}, "lowest_mixture_of_other_formulas": [{"formula": "MgZn2", "space_group": "P6_3/mmc", "share_of_atoms": 0.444, "formation_energy_eV_per_atom": -0.165, "structure_is_from": "the Materials Project"}, {"formula": "Mg44Ir7", "space_group": "F-43m", "share_of_atoms": 0.315, "formation_energy_eV_per_atom": -0.228, "structure_is_from": "the Materials Project"}, {"formula": "Mg2IrZn3", "space_group": "R-3m", "share_of_atoms": 0.241, "formation_energy_eV_per_atom": -0.386, "structure_is_from": "Alexandria"}], "energy_above_that_mixture_meV_per_atom": 73}, "structure": {"cell": {"a": 4.785, "b": 6.018, "c": 7.242, "beta": 106.54}, "sites": [["Mg", "2i", 0, 0.2408, 0], ["Mg", "4o", 0.2656, 0.2437, 0.6747], ["Ir", "1d", 0.5, 0, 0], ["Zn", "1e", 0.5, 0.5, 0], ["Zn", "2m", 0.2608, 0, 0.329], ["Zn", "2n", 0.2506, 0.5, 0.3452]], "relaxed_in": "r²SCAN", "before_relaxation": {"source": "a calculated one from the Alexandria database", "space_group": "P2/m", "cell": {"a": 4.771, "b": 6.16, "c": 7.384, "beta": 107.63}, "sites": [["Mg", "2i", 0, 0.2404, 0], ["Mg", "4o", 0.2767, 0.2439, 0.6771], ["Ir", "1d", 0.5, 0, 0], ["Zn", "1e", 0.5, 0.5, 0], ["Zn", "2m", 0.2472, 0, 0.3315], ["Zn", "2n", 0.2416, 0.5, 0.3483]]}}, "notes_on_the_results": {"notes": ["No lower state came from starting with parallel spins."]}, "run_times": {"relaxation_and_ground_state": ["The learned potential PET-MAD, first guess at the structure, which DFT may not use (12 atoms): 11 s on 4 vCPUs (Intel Xeon).", "r²SCAN single point, 2 runs (12 atoms): 14 s (162 k-points, light settings) and 17 s (48 k-points, spin-polarised) on 4 vCPUs (AMD EPYC).", "r²SCAN single point, 3 runs (12 atoms): from 10 s (162 k-points, spin-polarised, light settings) to 11 s (432 k-points) on 16 vCPUs (AMD EPYC), summing to 31 s.", "r²SCAN relaxation, 2 runs (12 atoms): 18 s (200 k-points, 6 steps) and 26 s (432 k-points, 7 steps) on 16 vCPUs (AMD EPYC).", "r²SCAN single point with band energies (12 atoms, 240 k-points, bands at 340 k-points): 12 s on 16 vCPUs (AMD EPYC).", "r²SCAN single point with density of states (12 atoms, 96 k-points, 768-point k-mesh for the density of states): 12 s on 16 vCPUs (AMD EPYC).", "r²SCAN+SOC single point with density of states (12 atoms, 96 k-points, 768-point k-mesh for the density of states): 24 s on 16 vCPUs (AMD EPYC).", "Together these used 36 vCPU-minutes."]}}